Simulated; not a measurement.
{"material": "amorphous Ni₄₈Zr₂₇P₂₅", "nominal_atomic_percent": {"Ni": 48.0, "P": 25.0, "Zr": 27.0}, "how_its_cells_were_made": "The learned potential PET-MAD-S 1.6 cooled 6 melts of about 100 atoms (starting temperature 2000 to 2300 K) at 22 to 25 K/ps, with its pressure corrected to DFT's, to 45% of their starting temperature, and then to 300 K in a few ps. VASP, in r²SCAN at one k-point, without spin, then relaxed each glass's atoms and volume at 0 K. So fast a quench leaves more disorder than a real glass has, and the composition may really crystallise or unmix.", "cells": 6, "density": {"method": "The volume that VASP's r²SCAN gave after the learned potential's quench.", "known_error": "Against 31 measured amorphous metals it was 3% high on average, and its root-mean-square error in a change was 9%.", "g_per_cm3": 7.15}, "resistivity": {"method": "Calculated by the Kubo–Greenwood formula, in r²SCAN without spin, by our plane-wave PAW DFT code, at 500 eV on a shifted 3×3×3 mesh. The formula's delta function is broadened to a half-width of 0.1 eV at 1/e of its height. The cells' conductivities are averaged over the axes and then over the cells. The structure is VASP's relaxed one, with no thermal motion, so the temperature enters only by the Fermi function. Spin–orbit coupling, localisation beyond the cell, and a real sample's impurities, voids and surfaces are left out.", "known_error": "It narrowly missed our bar on 93 measured amorphous metals with under 40% of Mn, Fe and Co. It was about 10% low on average, and the root-mean-square error of the logarithm was 26% (32% among films), against 53% for one constant. By a split made afterwards, the 71 that are based on transition metals give 21% against 28%, with 83% of clearly different pairs in the right order, where our bar is 85%. All ten that measure over 300 µΩ cm came out at 0.4 to 0.7 of that. Only one of the 93 held nitrogen, and none was a boride or phosphide of an early transition metal.", "numerical_tests": "In tests on other cells, a 4×4×4 mesh moved seven resistivities by −2 to +7%. In PBEsol, 200 atoms moved three glasses' by about 1%, and raised a better conductor's by 19%. Our own sum on VASP's matrix elements agreed within 3% in three cells, in r²SCAN and PBEsol.", "cautions": ["Some of these results are doubtful; see the notes after them."], "at_300_k_microohm_cm": 233.0, "its_standard_error_over_the_cells": 6.0, "by_cell_microohm_cm": {"1": 235.0, "2": 213.0, "3": 238.0, "4": 252.0, "5": 219.0, "6": 244.0}, "at_other_broadenings_microohm_cm": {"0.05 eV": 243.0, "0.2 eV": 224.0, "0.4 eV": 216.0}, "notes_on_the_results": {"cautions": ["In cells 4 and 5, the program found no broadening at which the conductivity is level at 300 K.", "The ten checked alloys that were calculated at over 200 µΩ cm came out at 0.5 to 1.4 of their measured values, and mostly too low."]}}, "thermal_conductivity": {"method": "The electrons' part is from the same Kubo–Greenwood sums, in r²SCAN without spin, by our plane-wave PAW DFT code. The vibrations' part is by the harmonic theory of Allen and Feldman, in r²SCAN without spin, by our plane-wave PAW DFT code. That relaxed the atoms of cells 1 and 2 again, and found the force constants by perturbation theory, at 500 eV and Γ with the levels smeared by 0.2 eV. They were interpolated to 4×4×4 wavevectors, and the theory's delta function was given a standard deviation of 0.59 to 0.64 meV. The structure is frozen at every temperature. Anharmonicity and the long free paths of sound waves are left out.", "known_error": "It failed our check on 17 totals from laboratories, with a root-mean-square error of the logarithm of 44%, against 42% for a guess from one resistivity for all. Without one paper's three Fe–Sn films, whose values are indirect, those are 27 and 39%. By a split made afterwards, the seven non-magnetic ones, all bulk glasses of Zr or Pd, give 9 and 15%, but are too few to judge by. The electrons' part has the resistivity's error. In five non-magnetic glasses the vibrations' part was 0.4 to 0.8 of what the measured total leaves after the Wiedemann–Franz law. Only room temperature was compared.", "total_at_300_k_w_per_m_k": 3.7, "electrons_part_at_300_k_w_per_m_k": 3.09, "their_lorenz_number_v2_per_k2": 2.4e-08, "vibrations_part_at_300_k_w_per_m_k": 0.61, "total_by_temperature_w_per_m_k": {"100 K": 1.52, "150 K": 2.12, "200 K": 2.66, "250 K": 3.18, "300 K": 3.7, "400 K": 4.73, "500 K": 5.78, "600 K": 6.87}}, "thermopower": {"method": "The same Kubo–Greenwood sums, in r²SCAN without spin, by our plane-wave PAW DFT code.", "known_error": "It isn't converged in the mesh or the broadening, and halving or doubling that flipped its sign in about a third of 270 alloys. In three papers' nine glasses, eight of them based on Ca or Ga, its sign was right, and its root-mean-square error was 4 µV/K, against 6 for guessing zero. It didn't follow their changes with composition.", "at_300_k_microvolt_per_k": 1.5, "its_standard_error_over_the_cells": 2.0, "at_other_broadenings_microvolt_per_k": {"0.05 eV": 1.9, "0.2 eV": 1.4}}, "density_of_states": {"method": "Our sums over the same levels, in r²SCAN without spin, by our plane-wave PAW DFT code, each broadened by exp(−x²/s²) with s = 0.15 eV, and counting both spins.", "known_error": "It wasn't checked against measurements. A measured Sommerfeld coefficient is larger than the bare one, by the electrons' coupling to vibrations and spins.", "at_the_fermi_level_per_ev_and_atom": 0.54, "bare_sommerfeld_coefficient_mj_per_k2_and_mole_of_atoms": 1.3, "by_depth_below_the_fermi_level_per_ev_and_atom": {"0.5 eV": 0.73, "1 eV": 1.1, "1.5 eV": 1.6, "2 eV": 1.73, "2.5 eV": 1.73, "3 eV": 1.62, "3.5 eV": 1.09, "4 eV": 0.45, "4.5 eV": 0.53, "5 eV": 0.66, "5.5 eV": 0.5, "6 eV": 0.41, "6.5 eV": 0.36, "7 eV": 0.31, "7.5 eV": 0.13, "8 eV": 0.0}}, "thermodynamics": {"method": "Our harmonic sums over the modes of cells 1 and 2, in r²SCAN without spin, by our plane-wave PAW DFT code, at constant volume and with no part for electrons or spins.", "known_error": "They weren't checked against measurements. They leave out anharmonicity, expansion, the glass transition and the configurational entropy.", "heat_capacity_j_per_g_k": {"100 K": 0.222, "150 K": 0.296, "200 K": 0.336, "250 K": 0.36, "300 K": 0.374, "400 K": 0.39, "500 K": 0.397, "600 K": 0.402}, "vibrational_entropy_at_300_k_j_per_k_and_mole_of_atoms": 29.7, "zero_point_energy_mev_per_atom": 38.6}, "run_times": ["r²SCAN ground state and Kubo–Greenwood sums in our DFT code, 6 runs (96 to 104 atoms): 186 to 253 s each on 16 vCPUs (AMD EPYC).", "r²SCAN relaxation, perturbation theory and Allen–Feldman sums in our DFT code, 2 runs (96 to 104 atoms): 632 to 867 s each on 16 vCPUs (AMD EPYC)."]}